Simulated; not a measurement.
{"series": "dissociative adsorption, as the cover of the other sites changes (reaction: Si₂H₆(g) → Si₂H₅* + H*; crystal: Si; face: (001)-2×1; at the two atoms of one dimer (bare Si and bare Si))", "what_changes": "the cover of the other sites", "about": "These values are gathered from the members' own records, and the series may have further members that aren't given here. A pair of members is compared in the methods that have both. The methods disagree on it if two put it in opposite orders, each by more than any stated margin, and it's otherwise too close to tell if one is within that margin. Signs are counted likewise. A percentage is null where the mean size is within the margin. Agreement between methods doesn't show that they're right.", "quantities": [{"quantity": "the barrier from the lowest earlier minimum on the surface to the saddle, in eV", "methods_and_checks": [{"for": ["Br", "Cl", "H"], "about": "Plane-wave PAW DFT on slabs in the DFT code, with no zero-point terms. A learned potential proposed the structures, r²SCAN+rVV10 converged them, and any other method is a single point on those. This sort of step missed our check against measurements. Against 3 measured activation energies of hydrides' and HCl's sticking on Si(001) and Ge(001), with zero-point terms added and the lowest of our mechanisms for each, r²SCAN+rVV10 was off by 0.33 eV on average (98% of their mean size), and too low in each. On the same structures the error was 0.26 eV (77%) in HSE06-D3(BJ), 0.21 eV (62%) in rev-vdW-DF2, 0.19 eV (57%) in RPBE. An apparent activation energy of sticking is only a rough measure of the saddle's energy from the gas. RPBE has no dispersion term, so can put a state that dispersion binds, as it does a large adsorbed molecule, far too high. The methods' agreement is therefore also counted without it. A value “on a cluster” is a hybrid's on the slab, corrected to the named method on a cluster that is cut from it, and so isn't independent of that hybrid's."}, {"for": ["none"], "about": "Plane-wave PAW DFT on slabs in the DFT code, with no zero-point terms. A learned potential proposed the structures, r²SCAN+rVV10 converged them, and any other method is a single point on those. This sort of step missed our check against measurements. Against 3 measured activation energies of hydrides' and HCl's sticking on Si(001) and Ge(001), with zero-point terms added and the lowest of our mechanisms for each, r²SCAN+rVV10 was off by 0.33 eV on average (98% of their mean size), and too low in each. On the same structures the error was 0.26 eV (77%) in HSE06-D3(BJ), 0.21 eV (62%) in rev-vdW-DF2, 0.19 eV (57%) in RPBE. An apparent activation energy of sticking is only a rough measure of the saddle's energy from the gas. RPBE has no dispersion term, so can put a state that dispersion binds, as it does a large adsorbed molecule, far too high. The methods' agreement is therefore also counted without it."}], "members": [{"member": "Br", "r²SCAN+rVV10": 0.17, "CCSD(T) on a cluster": 0.28, "HSE06-D3(BJ)": 0.16, "rev-vdW-DF2": 0.22, "RPBE": 0.2, "ωB97M-V on a cluster": 0.29}, {"member": "Cl", "r²SCAN+rVV10": 0.26, "CCSD(T) on a cluster": 0.34, "HSE06-D3(BJ)": 0.24, "rev-vdW-DF2": 0.31, "RPBE": 0.34, "ωB97M-V on a cluster": 0.35}, {"member": "H", "r²SCAN+rVV10": 0.14, "CCSD(T) on a cluster": 0.25, "HSE06-D3(BJ)": 0.16, "rev-vdW-DF2": 0.19, "RPBE": 0.17, "ωB97M-V on a cluster": 0.27}, {"member": "none", "r²SCAN+rVV10": 0.17, "HSE06-D3(BJ)": 0.23, "rev-vdW-DF2": 0.26, "RPBE": 0.18}], "agreement": {"margin": 0.03, "all methods but CCSD(T) on a cluster and RPBE and ωB97M-V on a cluster": {"on_each_member's_sign": {"agree": 4, "disagree": 0}, "on_each_pair's_order": {"agree": 2, "disagree": 0, "too_close_to_tell": 4}}, "all methods": {"on_each_member's_sign": {"agree": 4, "disagree": 0}, "on_each_pair's_order": {"agree": 2, "disagree": 0, "too_close_to_tell": 4}}, "HSE06-D3(BJ) against r²SCAN+rVV10": {"on_each_member's_sign": {"agree": 4, "disagree": 0}, "on_each_pair's_order": {"agree": 2, "disagree": 0, "too_close_to_tell": 4}, "mean_difference": 0.0125, "mean_absolute_difference_as_percent_of_the_mean_size": 14.9, "mean_absolute_difference_in_changes_between_members_as_percent_of_their_mean_size": 75.0}, "rev-vdW-DF2 against r²SCAN+rVV10": {"on_each_member's_sign": {"agree": 4, "disagree": 0}, "on_each_pair's_order": {"agree": 3, "disagree": 0, "too_close_to_tell": 3}, "mean_difference": 0.06, "mean_absolute_difference_as_percent_of_the_mean_size": 32.4, "mean_absolute_difference_in_changes_between_members_as_percent_of_their_mean_size": 33.3}, "RPBE against r²SCAN+rVV10": {"on_each_member's_sign": {"agree": 4, "disagree": 0}, "on_each_pair's_order": {"agree": 3, "disagree": 0, "too_close_to_tell": 3}, "mean_difference": 0.0375, "mean_absolute_difference_as_percent_of_the_mean_size": 20.3, "mean_absolute_difference_in_changes_between_members_as_percent_of_their_mean_size": 58.3}, "CCSD(T) on a cluster against r²SCAN+rVV10": {"on_each_member's_sign": {"agree": 3, "disagree": 0}, "on_each_pair's_order": {"agree": 2, "disagree": 0, "too_close_to_tell": 1}, "mean_difference": 0.1, "mean_absolute_difference_as_percent_of_the_mean_size": 52.6, "mean_absolute_difference_in_changes_between_members_as_percent_of_their_mean_size": 25.0}, "ωB97M-V on a cluster against r²SCAN+rVV10": {"on_each_member's_sign": {"agree": 3, "disagree": 0}, "on_each_pair's_order": {"agree": 2, "disagree": 0, "too_close_to_tell": 1}, "mean_difference": 0.113, "mean_absolute_difference_as_percent_of_the_mean_size": 59.6, "mean_absolute_difference_in_changes_between_members_as_percent_of_their_mean_size": 33.3}}}, {"quantity": "the largest rise on the whole way from the reactants to the products, any desorption included, in eV", "methods_and_checks": [{"for": ["Br", "Cl", "H"], "about": "Plane-wave PAW DFT on slabs in the DFT code, with no zero-point terms. A learned potential proposed the structures, r²SCAN+rVV10 converged them, and any other method is a single point on those. This sort of step missed our check against measurements. Against 3 measured activation energies of hydrides' and HCl's sticking on Si(001) and Ge(001), with zero-point terms added and the lowest of our mechanisms for each, r²SCAN+rVV10 was off by 0.33 eV on average (98% of their mean size), and too low in each. On the same structures the error was 0.26 eV (77%) in HSE06-D3(BJ), 0.21 eV (62%) in rev-vdW-DF2, 0.19 eV (57%) in RPBE. An apparent activation energy of sticking is only a rough measure of the saddle's energy from the gas. RPBE has no dispersion term, so can put a state that dispersion binds, as it does a large adsorbed molecule, far too high. The methods' agreement is therefore also counted without it. A value “on a cluster” is a hybrid's on the slab, corrected to the named method on a cluster that is cut from it, and so isn't independent of that hybrid's."}, {"for": ["none"], "about": "Plane-wave PAW DFT on slabs in the DFT code, with no zero-point terms. A learned potential proposed the structures, r²SCAN+rVV10 converged them, and any other method is a single point on those. This sort of step missed our check against measurements. Against 3 measured activation energies of hydrides' and HCl's sticking on Si(001) and Ge(001), with zero-point terms added and the lowest of our mechanisms for each, r²SCAN+rVV10 was off by 0.33 eV on average (98% of their mean size), and too low in each. On the same structures the error was 0.26 eV (77%) in HSE06-D3(BJ), 0.21 eV (62%) in rev-vdW-DF2, 0.19 eV (57%) in RPBE. An apparent activation energy of sticking is only a rough measure of the saddle's energy from the gas. RPBE has no dispersion term, so can put a state that dispersion binds, as it does a large adsorbed molecule, far too high. The methods' agreement is therefore also counted without it."}], "members": [{"member": "Br", "r²SCAN+rVV10": 0.17, "CCSD(T) on a cluster": 0.28, "HSE06-D3(BJ)": 0.16, "rev-vdW-DF2": 0.22, "RPBE": 0.44, "ωB97M-V on a cluster": 0.29}, {"member": "Cl", "r²SCAN+rVV10": 0.26, "CCSD(T) on a cluster": 0.34, "HSE06-D3(BJ)": 0.24, "rev-vdW-DF2": 0.31, "RPBE": 0.34, "ωB97M-V on a cluster": 0.35}, {"member": "H", "r²SCAN+rVV10": 0.14, "CCSD(T) on a cluster": 0.25, "HSE06-D3(BJ)": 0.16, "rev-vdW-DF2": 0.19, "RPBE": 0.31, "ωB97M-V on a cluster": 0.27}, {"member": "none", "r²SCAN+rVV10": 0.17, "HSE06-D3(BJ)": 0.23, "rev-vdW-DF2": 0.26, "RPBE": 0.31}], "agreement": {"margin": 0.03, "all methods but CCSD(T) on a cluster and RPBE and ωB97M-V on a cluster": {"on_each_member's_sign": {"agree": 4, "disagree": 0}, "on_each_pair's_order": {"agree": 2, "disagree": 0, "too_close_to_tell": 4}}, "all methods": {"on_each_member's_sign": {"agree": 4, "disagree": 0}, "on_each_pair's_order": {"agree": 0, "disagree": 2, "too_close_to_tell": 4}}, "HSE06-D3(BJ) against r²SCAN+rVV10": {"on_each_member's_sign": {"agree": 4, "disagree": 0}, "on_each_pair's_order": {"agree": 2, "disagree": 0, "too_close_to_tell": 4}, "mean_difference": 0.0125, "mean_absolute_difference_as_percent_of_the_mean_size": 14.9, "mean_absolute_difference_in_changes_between_members_as_percent_of_their_mean_size": 75.0}, "rev-vdW-DF2 against r²SCAN+rVV10": {"on_each_member's_sign": {"agree": 4, "disagree": 0}, "on_each_pair's_order": {"agree": 3, "disagree": 0, "too_close_to_tell": 3}, "mean_difference": 0.06, "mean_absolute_difference_as_percent_of_the_mean_size": 32.4, "mean_absolute_difference_in_changes_between_members_as_percent_of_their_mean_size": 33.3}, "RPBE against r²SCAN+rVV10": {"on_each_member's_sign": {"agree": 4, "disagree": 0}, "on_each_pair's_order": {"agree": 0, "disagree": 1, "too_close_to_tell": 5}, "mean_difference": 0.165, "mean_absolute_difference_as_percent_of_the_mean_size": 89.2, "mean_absolute_difference_in_changes_between_members_as_percent_of_their_mean_size": 166.7}, "CCSD(T) on a cluster against r²SCAN+rVV10": {"on_each_member's_sign": {"agree": 3, "disagree": 0}, "on_each_pair's_order": {"agree": 2, "disagree": 0, "too_close_to_tell": 1}, "mean_difference": 0.1, "mean_absolute_difference_as_percent_of_the_mean_size": 52.6, "mean_absolute_difference_in_changes_between_members_as_percent_of_their_mean_size": 25.0}, "ωB97M-V on a cluster against r²SCAN+rVV10": {"on_each_member's_sign": {"agree": 3, "disagree": 0}, "on_each_pair's_order": {"agree": 2, "disagree": 0, "too_close_to_tell": 1}, "mean_difference": 0.113, "mean_absolute_difference_as_percent_of_the_mean_size": 59.6, "mean_absolute_difference_in_changes_between_members_as_percent_of_their_mean_size": 33.3}}}, {"quantity": "the saddle's energy from the gas, in eV", "methods_and_checks": [{"for": ["Br", "Cl", "H"], "about": "Plane-wave PAW DFT on slabs in the DFT code, with no zero-point terms. A learned potential proposed the structures, r²SCAN+rVV10 converged them, and any other method is a single point on those. This sort of step missed our check against measurements. Against 3 measured activation energies of hydrides' and HCl's sticking on Si(001) and Ge(001), with zero-point terms added and the lowest of our mechanisms for each, r²SCAN+rVV10 was off by 0.33 eV on average (98% of their mean size), and too low in each. On the same structures the error was 0.26 eV (77%) in HSE06-D3(BJ), 0.21 eV (62%) in rev-vdW-DF2, 0.19 eV (57%) in RPBE. An apparent activation energy of sticking is only a rough measure of the saddle's energy from the gas. RPBE has no dispersion term, so can put a state that dispersion binds, as it does a large adsorbed molecule, far too high. The methods' agreement is therefore also counted without it. A value “on a cluster” is a hybrid's on the slab, corrected to the named method on a cluster that is cut from it, and so isn't independent of that hybrid's."}, {"for": ["none"], "about": "Plane-wave PAW DFT on slabs in the DFT code, with no zero-point terms. A learned potential proposed the structures, r²SCAN+rVV10 converged them, and any other method is a single point on those. This sort of step missed our check against measurements. Against 3 measured activation energies of hydrides' and HCl's sticking on Si(001) and Ge(001), with zero-point terms added and the lowest of our mechanisms for each, r²SCAN+rVV10 was off by 0.33 eV on average (98% of their mean size), and too low in each. On the same structures the error was 0.26 eV (77%) in HSE06-D3(BJ), 0.21 eV (62%) in rev-vdW-DF2, 0.19 eV (57%) in RPBE. An apparent activation energy of sticking is only a rough measure of the saddle's energy from the gas. RPBE has no dispersion term, so can put a state that dispersion binds, as it does a large adsorbed molecule, far too high. The methods' agreement is therefore also counted without it."}], "members": [{"member": "Br", "r²SCAN+rVV10": -0.43, "CCSD(T) on a cluster": -0.36, "HSE06-D3(BJ)": -0.63, "rev-vdW-DF2": -0.35, "RPBE": 0.44, "ωB97M-V on a cluster": -0.44}, {"member": "Cl", "r²SCAN+rVV10": -0.44, "CCSD(T) on a cluster": -0.36, "HSE06-D3(BJ)": -0.62, "rev-vdW-DF2": -0.38, "RPBE": 0.33, "ωB97M-V on a cluster": -0.44}, {"member": "H", "r²SCAN+rVV10": -0.32, "CCSD(T) on a cluster": -0.2, "HSE06-D3(BJ)": -0.49, "rev-vdW-DF2": -0.23, "RPBE": 0.31, "ωB97M-V on a cluster": -0.3}, {"member": "none", "r²SCAN+rVV10": -0.46, "HSE06-D3(BJ)": -0.6, "rev-vdW-DF2": -0.35, "RPBE": 0.31}], "agreement": {"margin": 0.03, "all methods but CCSD(T) on a cluster and RPBE and ωB97M-V on a cluster": {"on_each_member's_sign": {"agree": 4, "disagree": 0}, "on_each_pair's_order": {"agree": 3, "disagree": 0, "too_close_to_tell": 3}}, "all methods": {"on_each_member's_sign": {"agree": 0, "disagree": 4}, "on_each_pair's_order": {"agree": 0, "disagree": 1, "too_close_to_tell": 5}}, "HSE06-D3(BJ) against r²SCAN+rVV10": {"on_each_member's_sign": {"agree": 4, "disagree": 0}, "on_each_pair's_order": {"agree": 3, "disagree": 0, "too_close_to_tell": 3}, "mean_difference": -0.172, "mean_absolute_difference_as_percent_of_the_mean_size": 41.8, "mean_absolute_difference_in_changes_between_members_as_percent_of_their_mean_size": 44.2}, "rev-vdW-DF2 against r²SCAN+rVV10": {"on_each_member's_sign": {"agree": 4, "disagree": 0}, "on_each_pair's_order": {"agree": 3, "disagree": 0, "too_close_to_tell": 3}, "mean_difference": 0.085, "mean_absolute_difference_as_percent_of_the_mean_size": 20.6, "mean_absolute_difference_in_changes_between_members_as_percent_of_their_mean_size": 37.2}, "RPBE against r²SCAN+rVV10": {"on_each_member's_sign": {"agree": 0, "disagree": 4}, "on_each_pair's_order": {"agree": 0, "disagree": 1, "too_close_to_tell": 5}, "mean_difference": 0.76, "mean_absolute_difference_as_percent_of_the_mean_size": 184.2, "mean_absolute_difference_in_changes_between_members_as_percent_of_their_mean_size": 167.4}, "CCSD(T) on a cluster against r²SCAN+rVV10": {"on_each_member's_sign": {"agree": 3, "disagree": 0}, "on_each_pair's_order": {"agree": 2, "disagree": 0, "too_close_to_tell": 1}, "mean_difference": 0.09, "mean_absolute_difference_as_percent_of_the_mean_size": 22.7, "mean_absolute_difference_in_changes_between_members_as_percent_of_their_mean_size": 41.7}, "ωB97M-V on a cluster against r²SCAN+rVV10": {"on_each_member's_sign": {"agree": 3, "disagree": 0}, "on_each_pair's_order": {"agree": 2, "disagree": 0, "too_close_to_tell": 1}, "mean_difference": 0.00333, "mean_absolute_difference_as_percent_of_the_mean_size": 2.5, "mean_absolute_difference_in_changes_between_members_as_percent_of_their_mean_size": 25.0}}}, {"quantity": "the adsorption energy, in eV", "methods_and_checks": [{"for": ["Br", "Cl", "H"], "about": "Plane-wave PAW DFT on slabs in the DFT code, with no zero-point terms. A learned potential proposed the structures, r²SCAN+rVV10 converged them, and any other method is a single point on those. This sort of step missed our check against measurements. Against 3 measured activation energies of hydrides' and HCl's sticking on Si(001) and Ge(001), with zero-point terms added and the lowest of our mechanisms for each, r²SCAN+rVV10 was off by 0.33 eV on average (98% of their mean size), and too low in each. On the same structures the error was 0.26 eV (77%) in HSE06-D3(BJ), 0.21 eV (62%) in rev-vdW-DF2, 0.19 eV (57%) in RPBE. An apparent activation energy of sticking is only a rough measure of the saddle's energy from the gas. RPBE has no dispersion term, so can put a state that dispersion binds, as it does a large adsorbed molecule, far too high. The methods' agreement is therefore also counted without it. A value “on a cluster” is a hybrid's on the slab, corrected to the named method on a cluster that is cut from it, and so isn't independent of that hybrid's."}, {"for": ["none"], "about": "Plane-wave PAW DFT on slabs in the DFT code, with no zero-point terms. A learned potential proposed the structures, r²SCAN+rVV10 converged them, and any other method is a single point on those. This sort of step missed our check against measurements. Against 3 measured activation energies of hydrides' and HCl's sticking on Si(001) and Ge(001), with zero-point terms added and the lowest of our mechanisms for each, r²SCAN+rVV10 was off by 0.33 eV on average (98% of their mean size), and too low in each. On the same structures the error was 0.26 eV (77%) in HSE06-D3(BJ), 0.21 eV (62%) in rev-vdW-DF2, 0.19 eV (57%) in RPBE. An apparent activation energy of sticking is only a rough measure of the saddle's energy from the gas. RPBE has no dispersion term, so can put a state that dispersion binds, as it does a large adsorbed molecule, far too high. The methods' agreement is therefore also counted without it."}], "members": [{"member": "Br", "r²SCAN+rVV10": -0.6, "CCSD(T) on a cluster": -0.64, "HSE06-D3(BJ)": -0.79, "rev-vdW-DF2": -0.58, "RPBE": 0.24, "ωB97M-V on a cluster": -0.73}, {"member": "Cl", "r²SCAN+rVV10": -0.7, "CCSD(T) on a cluster": -0.7, "HSE06-D3(BJ)": -0.86, "rev-vdW-DF2": -0.69, "RPBE": -0.01, "ωB97M-V on a cluster": -0.79}, {"member": "H", "r²SCAN+rVV10": -0.46, "CCSD(T) on a cluster": -0.45, "HSE06-D3(BJ)": -0.65, "rev-vdW-DF2": -0.43, "RPBE": 0.15, "ωB97M-V on a cluster": -0.57}, {"member": "none", "r²SCAN+rVV10": -0.63, "HSE06-D3(BJ)": -0.83, "rev-vdW-DF2": -0.61, "RPBE": 0.14}], "agreement": {"margin": 0.03, "all methods but CCSD(T) on a cluster and RPBE and ωB97M-V on a cluster": {"on_each_member's_sign": {"agree": 4, "disagree": 0}, "on_each_pair's_order": {"agree": 4, "disagree": 0, "too_close_to_tell": 2}}, "all methods": {"on_each_member's_sign": {"agree": 0, "disagree": 3, "too_close_to_tell": 1}, "on_each_pair's_order": {"agree": 2, "disagree": 1, "too_close_to_tell": 3}}, "HSE06-D3(BJ) against r²SCAN+rVV10": {"on_each_member's_sign": {"agree": 4, "disagree": 0}, "on_each_pair's_order": {"agree": 4, "disagree": 0, "too_close_to_tell": 2}, "mean_difference": -0.185, "mean_absolute_difference_as_percent_of_the_mean_size": 31.0, "mean_absolute_difference_in_changes_between_members_as_percent_of_their_mean_size": 16.0}, "rev-vdW-DF2 against r²SCAN+rVV10": {"on_each_member's_sign": {"agree": 4, "disagree": 0}, "on_each_pair's_order": {"agree": 5, "disagree": 0, "too_close_to_tell": 1}, "mean_difference": 0.02, "mean_absolute_difference_as_percent_of_the_mean_size": 3.3, "mean_absolute_difference_in_changes_between_members_as_percent_of_their_mean_size": 8.0}, "RPBE against r²SCAN+rVV10": {"on_each_member's_sign": {"agree": 0, "disagree": 3, "too_close_to_tell": 1}, "on_each_pair's_order": {"agree": 3, "disagree": 1, "too_close_to_tell": 2}, "mean_difference": 0.728, "mean_absolute_difference_as_percent_of_the_mean_size": 121.8, "mean_absolute_difference_in_changes_between_members_as_percent_of_their_mean_size": 102.7}, "CCSD(T) on a cluster against r²SCAN+rVV10": {"on_each_member's_sign": {"agree": 3, "disagree": 0}, "on_each_pair's_order": {"agree": 3, "disagree": 0}, "mean_difference": -0.01, "mean_absolute_difference_as_percent_of_the_mean_size": 2.8, "mean_absolute_difference_in_changes_between_members_as_percent_of_their_mean_size": 20.8}, "ωB97M-V on a cluster against r²SCAN+rVV10": {"on_each_member's_sign": {"agree": 3, "disagree": 0}, "on_each_pair's_order": {"agree": 3, "disagree": 0}, "mean_difference": -0.11, "mean_absolute_difference_as_percent_of_the_mean_size": 18.8, "mean_absolute_difference_in_changes_between_members_as_percent_of_their_mean_size": 16.7}}}, {"quantity": "the reaction energy, in eV", "methods_and_checks": [{"for": ["Br", "Cl", "H"], "about": "Plane-wave PAW DFT on slabs in the DFT code, with no zero-point terms. A learned potential proposed the structures, r²SCAN+rVV10 converged them, and any other method is a single point on those. This sort of step missed our check against measurements. Against 3 measured activation energies of hydrides' and HCl's sticking on Si(001) and Ge(001), with zero-point terms added and the lowest of our mechanisms for each, r²SCAN+rVV10 was off by 0.33 eV on average (98% of their mean size), and too low in each. On the same structures the error was 0.26 eV (77%) in HSE06-D3(BJ), 0.21 eV (62%) in rev-vdW-DF2, 0.19 eV (57%) in RPBE. An apparent activation energy of sticking is only a rough measure of the saddle's energy from the gas. RPBE has no dispersion term, so can put a state that dispersion binds, as it does a large adsorbed molecule, far too high. The methods' agreement is therefore also counted without it. A value “on a cluster” is a hybrid's on the slab, corrected to the named method on a cluster that is cut from it, and so isn't independent of that hybrid's."}, {"for": ["none"], "about": "Plane-wave PAW DFT on slabs in the DFT code, with no zero-point terms. A learned potential proposed the structures, r²SCAN+rVV10 converged them, and any other method is a single point on those. This sort of step missed our check against measurements. Against 3 measured activation energies of hydrides' and HCl's sticking on Si(001) and Ge(001), with zero-point terms added and the lowest of our mechanisms for each, r²SCAN+rVV10 was off by 0.33 eV on average (98% of their mean size), and too low in each. On the same structures the error was 0.26 eV (77%) in HSE06-D3(BJ), 0.21 eV (62%) in rev-vdW-DF2, 0.19 eV (57%) in RPBE. An apparent activation energy of sticking is only a rough measure of the saddle's energy from the gas. RPBE has no dispersion term, so can put a state that dispersion binds, as it does a large adsorbed molecule, far too high. The methods' agreement is therefore also counted without it."}], "members": [{"member": "Br", "r²SCAN+rVV10": -2.54, "HSE06-D3(BJ)": -2.71, "rev-vdW-DF2": -2.31, "RPBE": -1.48}, {"member": "Cl", "r²SCAN+rVV10": -2.59, "HSE06-D3(BJ)": -2.74, "rev-vdW-DF2": -2.38, "RPBE": -1.66}, {"member": "H", "r²SCAN+rVV10": -2.53, "CCSD(T) on a cluster": -2.57, "HSE06-D3(BJ)": -2.69, "rev-vdW-DF2": -2.32, "RPBE": -1.68, "ωB97M-V on a cluster": -2.62}, {"member": "none", "r²SCAN+rVV10": -2.54, "HSE06-D3(BJ)": -2.69, "rev-vdW-DF2": -2.3, "RPBE": -1.59}], "agreement": {"margin": 0.03, "all methods but RPBE and CCSD(T) on a cluster and ωB97M-V on a cluster": {"on_each_member's_sign": {"agree": 4, "disagree": 0}, "on_each_pair's_order": {"agree": 2, "disagree": 0, "too_close_to_tell": 4}}, "all methods": {"on_each_member's_sign": {"agree": 4, "disagree": 0}, "on_each_pair's_order": {"agree": 1, "disagree": 0, "too_close_to_tell": 5}}, "HSE06-D3(BJ) against r²SCAN+rVV10": {"on_each_member's_sign": {"agree": 4, "disagree": 0}, "on_each_pair's_order": {"agree": 2, "disagree": 0, "too_close_to_tell": 4}, "mean_difference": -0.158, "mean_absolute_difference_as_percent_of_the_mean_size": 6.2, "mean_absolute_difference_in_changes_between_members_as_percent_of_their_mean_size": 38.9}, "rev-vdW-DF2 against r²SCAN+rVV10": {"on_each_member's_sign": {"agree": 4, "disagree": 0}, "on_each_pair's_order": {"agree": 3, "disagree": 0, "too_close_to_tell": 3}, "mean_difference": 0.223, "mean_absolute_difference_as_percent_of_the_mean_size": 8.7, "mean_absolute_difference_in_changes_between_members_as_percent_of_their_mean_size": 61.1}, "RPBE against r²SCAN+rVV10": {"on_each_member's_sign": {"agree": 4, "disagree": 0}, "on_each_pair's_order": {"agree": 2, "disagree": 0, "too_close_to_tell": 4}, "mean_difference": 0.948, "mean_absolute_difference_as_percent_of_the_mean_size": 37.2, "mean_absolute_difference_in_changes_between_members_as_percent_of_their_mean_size": 361.1}}}]}